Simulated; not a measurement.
{"formula": "Cs3RbHg2Sn2", "space_group": "Pm", "property": "spin–orbit splittings at the band edges", "method": {"name": "r²SCAN with spin–orbit coupling", "program": "dft", "known_error": "In our tests on 11 semiconductors with no atom heavier than tellurium, r²SCAN's split-off energies were typically 5% under the measured ones (in Carrier and Wei, arXiv:cond-mat/0403409), while its gaps are usually too narrow, and its spin splittings have had only one test against measurement (Sakano et al., arXiv:1205.3005)."}, "notes": ["The bands, and so the gap, were made self-consistent with spin–orbit coupling, with no atom moved.", "Coordinates of k are in the reciprocal axes of the conventional cell."], "caution": "The crystal's structure or ground state is in some doubt; see the notes after the results.", "values": {"r²SCAN_gap_without_the_coupling_eV": 0.55, "r²SCAN_gap_with_the_coupling_eV": 0.52, "valence_top_at": "near k = (0, 0.04, 0)", "conduction_bottom_at": "near k = (0, 0.08, 0)", "valence_spin_splitting_meV": 5, "valence_spin_splitting_coefficient_α_eV_Å": 0.11, "conduction_spin_splitting_meV": 30, "conduction_spin_splitting_coefficient_α_eV_Å": 0.22}, "structure": {"cell": {"a": 7.118, "b": 7.194, "c": 7.52, "beta": 109.12}, "sites": [["Cs", "1a", 0, 0, 0], ["Cs", "1a", 0.3471, 0, 0.6791], ["Cs", "1b", 0.0462, 0.5, 0.3326], ["Rb", "1b", 0.7092, 0.5, 0.6598], ["Hg", "2c", 0.5207, 0.2496, 0.1736], ["Sn", "1a", 0.7637, 0, 0.4249], ["Sn", "1b", 0.2962, 0.5, 0.909]], "relaxed_in": "r²SCAN", "starting_structure": "a calculated one from the Open Quantum Materials Database"}, "ground_state": {"method": "r²SCAN", "program": "dft", "energy_above_hull_meV_per_atom": 1, "magnetic_order": "none"}, "notes_on_the_results": {"notes": ["Without the coupling, neither edge is a threefold level that lies clear of the other bands, so no split-off energy is given.", "Spins at the valence edge: the band's two branches lie 5.1 meV apart. The edge lies 0.036 Å⁻¹ from Γ, where time reversal makes them meet, and under 1 meV higher than the band there. Near Γ they part by 2αk, with a linear coefficient α of 0.11 eV Å roughly along [1 0 3], 0.07 along [0 1 0], and next to nothing at right angles to both. The spins mix Rashba's pattern with Dresselhaus's. Their component along any one axis makes up at most 70% of their squared length, with each direction of k weighted by its splitting squared. Rashba's pattern makes up 54% of the spins' squared length, with the same weights.", "Spins at the conduction edge: the band's two branches lie 30 meV apart. The edge lies 0.073 Å⁻¹ from Γ, where time reversal makes them meet, and 10 meV lower than the band there. Near Γ they part by 2αk, with a linear coefficient α of 0.22 eV Å along [0 1 0], 0.11 along [3 0 1], and next to nothing at right angles to both. The spins mix Rashba's pattern with Dresselhaus's. Their component along any one axis makes up at most 81% of their squared length, with each direction of k weighted by its splitting squared. Rashba's pattern makes up 54% of the spins' squared length, with the same weights.", "The remaining notes are on the crystal's structure and ground state.", "Without spin–orbit coupling, a narrow gap in r²SCAN of a compound of Sb, Te, Hg or Tl can be too wide as well as too narrow."]}, "run_times": {"this_property": ["r²SCAN+SOC single point with band energies (8 atoms, 40 k-points, with a search for the band edges over many further k-points): 92 s on 16 vCPUs (Intel Xeon)."]}}